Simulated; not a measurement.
{"formula": "Ba2CaBi2", "space_group": "Cmc2_1", "property": "Seebeck coefficient against doping and temperature", "of": {"carriers": "holes"}, "method": {"name": "Boltzmann equation at a constant relaxation time, on HSE06's bands with spin–orbit coupling", "program": "The DFT code and BoltzTraP2 26.3.1", "known_error": "In our tests on 16 doped crystals with gaps under 1 eV in r²SCAN, it missed 66 measured coefficients by 20 μV/K in the median, and nine in ten by under 70. Our tests had bands that were fitted to HSE06's levels at fewer k-points. Our checks add no k-points between the lines that a note describes, so a value can occasionally be off by several times what they show, above all where many bands cross near an edge, as in a supercell."}, "notes": ["Each mass is that of one parabolic band with as many holes and the same conductivity or Seebeck coefficient. Those are of the holes alone, and count the undoped crystal's own among them.", "The values without an axis are for grains of all orientations side by side.", "While one sign of carrier conducts, the coefficient depends on how the relaxation time changes with energy, and not on its length. The second set of values has scattering in proportion to the density of states, which in doped crystals missed measurements by more, nearly always falling short, and sometimes had the wrong sign.", "Doping only moves the Fermi level in the static crystal's bands, which is crude at 10²¹ per cm³. Phonon drag and polarons are left out, and whether the crystal can be so doped or so heated isn't calculated.", "The remaining notes are on the crystal's structure and ground state.", "Without spin–orbit coupling, the gap in r²SCAN+rVV10 of a compound of Pb, Bi or Po can be far wider than the real one, as it is in PbTe and Bi₂Te₃.", "With spin–orbit coupling a gap in r²SCAN+rVV10 is usually too narrow, so it needn't be nearer the real one than the gap without."], "caution": "Some of these results are doubtful; see the notes after them.", "structure": {"cell": {"a": 5.169, "b": 19.292, "c": 8.694}, "sites": [["Ba", "4a", 0, 0.0361, 0], ["Ba", "4a", 0, 0.2018, 0.3338], ["Ca", "4a", 0, 0.404, 0.1521], ["Bi", "4a", 0, 0.1762, 0.7428], ["Bi", "4a", 0, 0.438, 0.7903]], "relaxed_in": "r²SCAN+rVV10", "starting_structure": "a calculated one from the Alexandria database"}, "values": {"net_doping_per_cm3": [1e+18, 1e+19, 1e+20, 1e+21], "seebeck_coefficient_microvolt_per_K": {"300 K": [459, 267, 115, 31], "600 K": [574, 377, 196, 58], "900 K": [515, 437, 248, 83]}, "seebeck_coefficient_with_scattering_by_density_of_states_microvolt_per_K": {"300 K": [392, 199, 51, 1], "600 K": [491, 295, 116, 4], "900 K": [267, 353, 168, 18]}, "seebeck_coefficient_by_axis_microvolt_per_K": {"a": {"300 K": [485, 292, 133, 36], "600 K": [596, 399, 213, 67], "900 K": [511, 454, 262, 91]}, "b": {"300 K": [461, 270, 143, 49], "600 K": [619, 424, 247, 79], "900 K": [525, 482, 291, 102]}, "c": {"300 K": [439, 246, 90, -2], "600 K": [537, 341, 158, 16], "900 K": [518, 396, 206, 44]}}, "conductivity_over_relaxation_time_1e18_per_ohm_m_s": {"300 K": [0.038, 0.37, 3.1, 17], "600 K": [0.029, 0.29, 2.6, 16], "900 K": [0.025, 0.22, 2.1, 13]}, "conductivity_over_relaxation_time_by_axis_1e18_per_ohm_m_s": {"a": {"300 K": [0.044, 0.44, 4.4, 30], "600 K": [0.041, 0.41, 3.9, 27], "900 K": [0.039, 0.34, 3.3, 23]}, "b": {"300 K": [0.01, 0.098, 0.82, 11], "600 K": [0.0093, 0.092, 0.92, 9.4], "900 K": [0.01, 0.088, 0.88, 7.8]}, "c": {"300 K": [0.061, 0.58, 4.1, 11], "600 K": [0.037, 0.36, 2.9, 10], "900 K": [0.026, 0.23, 2.0, 8.7]}}, "undoped_seebeck_coefficient_microvolt_per_K": {"600 K": -374, "900 K": -304}, "undoped_seebeck_coefficient_with_scattering_by_density_of_states_microvolt_per_K": {"600 K": -669, "900 K": -481}, "undoped_seebeck_coefficient_by_axis_microvolt_per_K": {"a": {"600 K": -476, "900 K": -344}, "b": {"600 K": -554, "900 K": -356}, "c": {"600 K": -48, "900 K": -180}}, "undoped_conductivity_over_relaxation_time_1e18_per_ohm_m_s": {"600 K": 0.00038, "900 K": 0.015}, "undoped_conductivity_over_relaxation_time_by_axis_1e18_per_ohm_m_s": {"a": {"600 K": 0.00066, "900 K": 0.027}, "b": {"600 K": 0.00018, "900 K": 0.0075}, "c": {"600 K": 0.00031, "900 K": 0.012}}, "undoped_carriers_of_each_sign_per_cm3": {"600 K": 3800000000000000.0, "900 K": 1.8e+17}, "fermi_level_below_the_valence_band_top_eV": {"300 K": [-0.07, -0.01, 0.08, 0.27], "600 K": [-0.22, -0.09, 0.04, 0.26], "900 K": [-0.39, -0.21, -0.02, 0.23]}, "conductivity_mass_in_electron_masses": {"300 K": [0.74, 0.76, 0.91, 1.6], "600 K": [0.97, 0.98, 1.1, 1.8], "900 K": [1.3, 1.3, 1.4, 2.1]}, "seebeck_mass_in_electron_masses": {"300 K": [0.76, 0.78, 0.92, 1.0], "600 K": [0.93, 0.94, 1.0, 0.99], "900 K": [1.0, 1.0, 1.0, 0.96]}, "highest_power_factor_over_relaxation_time_1e10_W_per_m_K2_s": {"300 K": 4.2, "600 K": 11, "900 K": 15}, "doping_at_that_power_factor_per_cm3": {"300 K": 1e+20, "600 K": 2e+20, "900 K": 3e+20}, "seebeck_coefficient_at_that_power_factor_microvolt_per_K": {"300 K": 98, "600 K": 150, "900 K": 172}, "with_a_coefficient_of_at_least_100_microvolt_per_K": {"highest_power_factor_over_relaxation_time_1e10_W_per_m_K2_s": {"300 K": 4.2}, "doping_at_that_power_factor_per_cm3": {"300 K": 1e+20}, "seebeck_coefficient_at_that_power_factor_microvolt_per_K": {"300 K": 101}}, "gap_of_these_bands_eV": 0.95}, "ground_state": {"method": "r²SCAN+rVV10", "program": "dft", "energy_above_hull_meV_per_atom": 1, "magnetic_order": "none"}, "notes_on_the_results": {"notes": ["HSE06's levels were calculated at every k-point. A rough fit to them, from r²SCAN's bands, served only to choose the first of those k-points.", "The bands have a gap of 0.95 eV, against a gap of 0.83 eV in r²SCAN with spin–orbit coupling. HSE06 was made self-consistent on a thin k-mesh, which can widen a narrow gap by about 0.05 eV.", "Within 0.3 eV of their top, the valence bands have maxima at Γ (one valley) and at Γ (one valley, 0.12 eV lower).", "The sums count the calculated bands' states within 1.2 eV of the band edges, with BoltzTraP2's limit on the Fermi function's argument (fd._FD_XMAX) set to 60. For the second set, our script finds the mean squared velocity at each energy in bins of 0.005 meV, on up to eight randomly shifted k-meshes.", "BoltzTraP2 interpolated the bands from 223 k-points that symmetry leaves distinct, and misses further points near the edges by about 1 meV. The crystal's lattice planes lie up to 9.6 Å apart, so each k-point near a band edge was put on a line of 16 across the zone, at right angles to those planes. As a check, the sums were repeated with lines of half as many, and with a Fourier series that is smoother from one line to the next, each time with other random shifts. That changes the given tables of Seebeck coefficients and conductivities by 2% or less, with a coefficient's size taken as at least 86 μV/K and at most 500.", "The undoped crystal's own electrons and holes change the coefficient by 10 μV/K or more up to 10¹⁸ per cm³ at 900 K, and the second set's often at heavier doping and lower temperature too. Those values hang on the gap, and on giving electrons and holes the same relaxation time.", "The undoped values hang on the gap, and the coefficient above all on the assumption that electrons and holes have the same relaxation time. At 600 K they hold only for a perfect crystal, since a real one's defects can outnumber so few carriers. At 300 K so few carriers cross the gap that they aren't given.", "The highest power factor is sought among the dopings of 10¹⁷ to 10²¹ per cm³ that give the coefficient the carriers' own sign, and leave the Fermi level within 0.5 eV of the gap. At 300 K its coefficient is under 100 μV/K in size, so the carriers' own conduction of heat would leave a poor thermoelectric."]}, "run_times": {"this_property": ["r²SCAN single point, 2 runs (10 atoms): 14 s (24 k-points) and 33 s (120 k-points) on 4 vCPUs (AMD EPYC).", "r²SCAN single point with band energies, 2 runs (10 atoms, 24 k-points): 16 s (bands at 8 k-points) and 36 s (bands at 49 k-points) on 4 vCPUs (AMD EPYC).", "r²SCAN+SOC single point with band energies, 5 runs (10 atoms, 24 k-points): from 15 s (bands at 5 k-points) to 42 s (bands at 45 k-points) on 16 vCPUs (AMD EPYC), summing to 2.3 min.", "Gaussian-process model of a hybrid's correction to the bands, 4 runs: 2 to 3 s each on 4 vCPUs (Intel Xeon), summing to 9 s.", "HSE06+SOC single point with band energies, 3 runs (10 atoms, 10 k-points, light settings): from 3.8 min (bands at 12 k-points) to 4.5 min (bands at 18 k-points) on 16 vCPUs (AMD EPYC), summing to 12 min.", "HSE06+SOC single point with band energies, 3 runs (10 atoms, 10 k-points, light settings): from 57 min (bands at 100 k-points) to 77 min (bands at 75 k-points) on 16 vCPUs (Intel Xeon), summing to 3.5 h.", "BoltzTraP2, band interpolation and Boltzmann transport, 3 runs (10 atoms, 22 bands): from 12 s to 13 s (both of those: 223 irreducible k-points) on 4 vCPUs (Intel Xeon), summing to 38 s.", "BoltzTraP2, band interpolation and search for valleys (10 atoms, 22 bands, 72 irreducible k-points): 3 s on 4 vCPUs (Intel Xeon).", "Together these used 59 vCPU-hours."]}}